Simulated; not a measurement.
{"property": "core-level binding energies and their shifts (XPS)", "surface": "TiN(111), with a full layer of NH in the places of the next N", "species": "BCl3 (boron trichloride), adsorbed whole. Its B is bonded to 1 N of the surface. It accepts 6 hydrogen bonds. Within the slab 1 Ti–H bond formed.", "structure_from": "r²SCAN+rVV10 in our DFT code relaxed it, after a search with a learned potential. It's a structure in which the adsorbate stays whole, but not the lowest. In that functional it lies at -1.02 eV from the clean slab and the free adsorbate.", "series": ["Core levels after adsorption of chlorinating gases on TiN(111), with a full layer of NH in the places of the next N, changing the gas", "Core levels after adsorption of compounds of B on TiN(111), with a full layer of NH in the places of the next N, changing the ligands", "Core levels after adsorption of the compounds MCl3 on TiN(111), with a full layer of NH in the places of the next N, changing the central atom M", "Core levels after adsorption of BCl3 on NHx-ended nitrides, changing the nitride", "Core levels after adsorption of BCl3 on TiN(111), changing how the surface is ended"], "slab": "The slab was cut from the bulk crystal, with 7 atomic layers, of which 4 are Ti. The lowest 3 are held at the bulk's places. A held layer of O covers its back. Here its cell has 48 Ti, 48 N, 12 H, 12 O, B and 3 Cl in all, on 0.93 nm², which makes 1.08 of the added species per nm². The full, ordered layer is an idealised ending.", "definition": "A binding energy is the energy that takes one electron out of that atom's core shell, with the other electrons relaxed and the nuclei held, as in the main line of an X-ray photoelectron spectrum (XPS). It counts from the Fermi level. For a shift from a gas, the clean face's work function is added. A shift is this line less the other, so that a positive one is a higher binding energy. Its initial-state part is the change in the depth of the shell's Kohn–Sham level without a hole, and its final-state part is the rest, which is negative where the hole is better screened. Satellites, multiplets and vibrations are left out.", "method": "Plane-wave PAW DFT in VASP 6.6.1, in r²SCAN, RPBE and PBEsol, all on that one structure, with a cutoff of 450 eV, real-space projectors, Gaussian smearing of 0.15 eV, a shifted 3×3 mesh, and the Coulomb kernel cut off across the vacuum. The PAW files are Ti_sv, N_GW, H, O, B and Cl_GW. Each energy is the difference of two self-consistent total energies, with and without the hole (ΔSCF). The hole is spherical and has no spin, and the rest of the core is frozen. The runs have no spin. The electron goes to the Fermi level. Our own classical correction, for a charge and its mirror image with the calculated dipole, takes out the repulsion of the hole's periodic images. Charges are Bader's, from critic2, and count the hole's own. They're only a rough guide to a shift, since a hole makes its atom's basin swell, and the border between two atoms of one element moves easily. So a species' gain of Bader electrons overstates what the hole draws from the slab, most of all where its atom is bonded to the surface. A bond here is a distance within about 0.4 Å of the sum of two covalent radii.", "scale": "The calculation gives only differences, so each functional is made to match one measured line of each element, which no shift depends on: B 1s at 199.98 eV in BCl3 gas (as given by Beach, 1985); Cl 2p3/2 at 207.39 eV in HCl gas (as given by Beach, 1985); N 1s at 405.52 eV in NH3 gas (as given by Jana and Herbert, 2023); Ti 2p3/2 at 453.8 eV from the Fermi level in titanium (as given by the X-Ray Data Booklet).", "known_errors": "Our lab check was on faces of metals, clean and with atoms or small molecules. r²SCAN missed 19 measured shifts of the substrate's own top atoms by 0.07 eV on average, or 20% of their mean size (RPBE by 0.06 eV and PBEsol by 0.06 eV), and by 0.1 at most, and had the right sign in 15 of the 15 of 0.2 eV or more. It missed 34 binding energies by 0.20 eV on average, or 0.05% (RPBE by 0.26 eV and PBEsol by 0.27 eV), and by 0.7 at most. In a change of those from one species or surface to another it missed by 0.29 eV, or 23% of the changes' mean size. That met our own marks. It had no case like this one, with such a species on this sort of substrate, so these values' errors may be larger. The scale of Ti is set in a metallic crystal, and carries over to other materials less well. On such scales r²SCAN's binding energies of gases were off from measurements by -0.1 to +0.1 eV for Sn, -1.2 to -0.3 eV for Ti, -1.1 to -0.3 eV for Cr, +0.3 to +0.4 eV for Fe and +0.2 to +0.9 eV for Co (at most 0.3%), and no other element was tested. A distance between such a line and another element's has that error too, and shifts between like compounds should be surer. On the molecules by which we chose the PAW files, r²SCAN's shifts differed on average from those of all-electron PySCF, whose whole core relaxes, by 0.10 eV for B (3%; 5 molecules; 0.12 eV in the final-state part alone), 0.09 eV for Cl (3%; 7 molecules; 0.03 eV in the final-state part alone), 0.04 eV for N (1%; 8 molecules; 0.02 eV in the final-state part alone) and 0.09 eV for Ti (3%; 3 molecules; 0.10 eV in the final-state part alone). In tests on Al, Cu or Ru, a line moved by 0.02 eV on average and 0.07 at most with the holes twice as far apart, at the same coverage (6 holes, in PBEsol); by 0.01 eV on average and 0.02 at most with a finer k-mesh (6 holes, in PBEsol); by 0.04 eV on average and 0.14 at most with a cutoff of 600 eV and exact projectors (6 holes, in r²SCAN). At the top of a tall species the holes' distance moved one by 0.11 eV. No thicker slab of a metal was tested. No shift of a surface species from a free molecule was checked against measurements, and such a one also has the error of the face's vacuum level. The lines are for this coverage, and include the field of the species in the other cells. In three PBEsol tests outside metals, a quarter of the coverage moved a line by 0.14 to 0.37 eV, or 14 to 27% of the species' change to the vacuum level. A line also depends on its structure: bonds 0.02 Å shorter moved one molecule's Hf 4f by 0.22 eV.", "substrate": {"about": "Its own lines are of a hole in a supercell of 128 atoms of the bulk crystal, at the slab's calculated lattice. The scales' crystals have lattices of their own, so even a pure metal's line can differ a little from the one that sets its scale.", "binding_energy_eV": {"Ti 2p3/2": {"r²SCAN": 454.73, "RPBE": 454.75, "PBEsol": 454.76}, "N 1s": {"r²SCAN": 397.22, "RPBE": 397.22, "PBEsol": 397.43}}, "clean_face's_work_function_eV": {"r²SCAN": 2.43, "RPBE": 2.39, "PBEsol": 2.54}, "work_function_with_the_species_in_r²SCAN_eV": 4.77}, "lines": [{"line": "B 1s", "atom": "B1", "which_is": "B in BCl3, bonded to 3 Cl, and to N of the surface", "atoms_like_it_with_itself": 1, "bond_lengths_ang": {"Cl": [1.88, 1.9, 1.92], "surface N": [1.54]}, "height_over_the_clean_face's_outermost_heavy_atom_ang": 1.9, "binding_energy_eV": {"r²SCAN": 192.49, "RPBE": 192.58, "PBEsol": 192.51}, "shifts": [{"from": "free BCl3's B bonded to 3 Cl", "eV": {"r²SCAN": -5.06, "RPBE": -5.01, "PBEsol": -4.93}, "initial-state_part_in_r²SCAN_eV": -2.85, "final-state_part_in_r²SCAN_eV": -2.21}], "in_r²SCAN": {"bader_charge_without_and_with_the_hole_e": [2.08, 0.73], "species'_gain_of_bader_electrons_with_the_hole": 0.92, "correction_for_the_hole's_images_already_included_eV": -0.1}}, {"line": "Cl 2p3/2", "atom": "Cl2", "which_is": "Cl in BCl3, bonded to B", "atoms_like_it_with_itself": 3, "bond_lengths_ang": {"B": [1.9]}, "hydrogen_bonds": ["accepted from N, 2.24 Å from the H", "accepted from N, 2.39 Å from the H"], "height_over_the_clean_face's_outermost_heavy_atom_ang": 2.7, "binding_energy_eV": {"r²SCAN": 199.11, "RPBE": 199.07, "PBEsol": 199.11}, "shifts": [{"from": "free BCl3's Cl bonded to B", "eV": {"r²SCAN": -5.33, "RPBE": -5.33, "PBEsol": -5.21}, "initial-state_part_in_r²SCAN_eV": -3.27, "final-state_part_in_r²SCAN_eV": -2.06}], "in_r²SCAN": {"bader_charge_without_and_with_the_hole_e": [-0.71, -0.01], "species'_gain_of_bader_electrons_with_the_hole": 0.3, "range_of_the_like_atoms'_initial-state_shifts_from_this_one_eV": [-0.04, 0.11], "correction_for_the_hole's_images_already_included_eV": -0.18}}, {"line": "N 1s", "atom": "N3", "which_is": "surface N bonded to H and 3 Ti, and to B of the species", "atoms_like_it_with_itself": 1, "bond_lengths_ang": {"H": [1.04], "Ti": [2.22, 2.25, 2.37], "species B": [1.54]}, "hydrogen_bonds": ["donated to N, 2.05 Å from the H"], "height_over_the_clean_face's_outermost_heavy_atom_ang": 0.4, "binding_energy_eV": {"r²SCAN": 397.52, "RPBE": 397.43, "PBEsol": 397.6}, "shifts": [{"from": "the substrate's own line", "eV": {"r²SCAN": 0.3, "RPBE": 0.22, "PBEsol": 0.16}, "initial-state_part_in_r²SCAN_eV": -0.52, "final-state_part_in_r²SCAN_eV": 0.82}], "in_r²SCAN": {"bader_charge_without_and_with_the_hole_e": [-1.76, -1.5], "correction_for_the_hole's_images_already_included_eV": -0.02}}], "agreement_of_the_functionals": {"shifts_whose_sign_they_agree_on": 3, "shifts_whose_sign_they_disagree_on": 0, "their_mean_span": "0.13 eV, or 4% of the shifts' mean size"}, "clean_face's_top_atoms'_binding_energies_in_r²SCAN_eV": ["N bonded to H and 3 Ti, 0.0 Å deep: 396.56", "N bonded to 6 Ti, 2.3 Å deep: 397.12"], "structure": {"about": "In Å, with z along the outward normal. The atoms with lines are numbered, and the rest of the species and the slab's nearest atoms follow.", "cell_ang": [[10.347, 0.0, 0.0], [-5.174, 8.961, 0.0], [0.0, 0.0, 23.0]], "atoms": ["B1 0.00 0.00 0.00", "Cl2 1.74 0.03 0.75", "N3 -0.05 0.15 -1.53", "Cl -0.88 1.49 0.82", "Cl -0.84 -1.51 0.74", "H -0.31 1.16 -1.49", "Ti -1.75 0.13 -2.96", "H -0.05 -2.78 -0.91", "H 2.56 -1.24 -0.91", "Ti 0.88 -1.33 -2.94", "H -2.47 -1.37 -0.90", "Ti 0.94 1.69 -3.02", "H -2.51 1.64 -0.90", "H 2.53 1.54 -0.91", "H 0.01 3.14 -0.89", "N -2.57 1.65 -1.91", "N -2.59 -1.36 -1.92", "N 0.02 3.13 -1.91", "N 0.02 -2.83 -1.93", "N 2.61 -1.33 -1.92", "N 2.62 1.66 -1.92", "N -0.84 -1.32 -4.19", "N -0.84 1.64 -4.19", "N 1.74 0.16 -4.20"]}, "run_times": ["the ground state of a slab in VASP, in PBEsol and then RPBE and then r²SCAN (124 atoms): 2,786 s on 16 vCPUs (AMD EPYC).", "a core hole of a slab in VASP, in PBEsol and then RPBE and then r²SCAN, 3 runs (124 atoms): 1,783 to 3,400 s each on 16 vCPUs (AMD EPYC, Intel Xeon)."]}